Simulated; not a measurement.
{"formula": "Sr5Ca3Mn5Ti3O24", "space_group": "P1", "property": "relaxed structure and formation energy", "method": {"name": "r²SCAN+U (U = 1.7 eV on Mn and 1.4 eV on Ti)", "program": "dft", "known_error": "On oxides and halides with a U in our tests, it missed measured formation enthalpies by 0.03 eV per atom and volumes by 1% on average. Its competing phases and elements may have used any of our builds. Put on one zero, their energies agreed within 0.13 meV per atom in nine of ten, but about one magnetic run in fifty ended in another state."}, "notes": ["A learned potential took the relaxation's first steps, and DFT finished it. No distortion of lower symmetry was looked for, except any that an order of spins or orbitals brings, so the crystal may be unstable against one.", "The hull is built from a list of measured and predicted phases of these elements, in the same method. Most of those were relaxed by a learned potential and then loosely by DFT, which in a few left the potential's cell as it was.", "The energies of the metals with a U, and of O₂, F₂ and Cl₂, each have a shift that is fitted to measured formation enthalpies.", "A label such as Sr1 counts that element's sites, in the structure's order.", "The formation energy is relative to fcc Sr (ferromagnetic in r²SCAN, unlike the real metal; the moments lower that metal by about 8 meV per Sr atom), fcc Ca, Mn's fitted energy, Ti's fitted energy and O₂'s fitted energy.", "In our tests on oxides, the gap in r²SCAN with a U missed measured ones by 0.5 eV on average, and was about as often too wide as too narrow.", "r²SCAN+U can choose the wrong magnetic order, or give one to a crystal that really has none."], "caution": "Some of these results are doubtful; see the notes after them.", "structure": {"cell": {"a": 7.64, "b": 7.618, "c": 7.624, "alpha": 89.99, "beta": 90.2, "gamma": 90.01}, "sites": [["Sr", "1a", 0, 0, 0], ["Sr", "1a", -0.004, 1.0007, 0.5004], ["Sr", "1a", 0.4972, 0.4964, 0.0099], ["Sr", "1a", 0.4893, -0.0006, 0.5005], ["Sr", "1a", 0.4872, -0.0002, 0.0029], ["Ca", "1a", 0.0123, 0.4976, 0.5101], ["Ca", "1a", 0.0128, 0.4966, 1.0187], ["Ca", "1a", 0.4984, 0.4953, 0.5092], ["Mn", "1a", 0.2476, 0.2514, 0.2565], ["Mn", "1a", 0.2478, 0.7449, 0.2565], ["Mn", "1a", 0.2471, 0.745, 0.7543], ["Mn", "1a", 0.247, 0.2517, 0.7543], ["Mn", "1a", 0.7483, 0.2508, 0.2563], ["Ti", "1a", 0.7502, 0.2517, 0.7533], ["Ti", "1a", 0.7482, 0.7446, 0.2571], ["Ti", "1a", 0.7502, 0.7452, 0.7539], ["O", "1a", 0.0024, 0.2376, 0.7387], ["O", "1a", 0.0035, 0.7228, 0.2767], ["O", "1a", 0.0029, 0.7599, 0.7329], ["O", "1a", 0.2201, 0.4983, 0.7754], ["O", "1a", 0.2258, 0.759, 0.0057], ["O", "1a", 0.2291, -0.0007, 0.2712], ["O", "1a", 0.2639, 0.2767, 0.5051], ["O", "1a", 0.231, 0.2377, 0.006], ["O", "1a", 0.2612, -0.0011, 0.7395], ["O", "1a", 0.2708, 0.72, 0.5053], ["O", "1a", 0.2653, 0.4981, 0.2375], ["O", "1a", 0.4924, 0.2677, 0.7636], ["O", "1a", 0.4927, 0.7297, 0.7692], ["O", "1a", 0.4931, 0.7634, 0.2375], ["O", "1a", 0.4962, 0.2314, 0.2409], ["O", "1a", 0.7242, 0.4942, 0.292], ["O", "1a", 0.7322, 0.7785, 0.5032], ["O", "1a", 0.7358, -0.001, 0.7829], ["O", "1a", 0.7664, 0.2857, 0.0081], ["O", "1a", 0.7355, 0.2178, 0.4996], ["O", "1a", 0.7712, 0.7112, 0.0046], ["O", "1a", 0.7655, 0.0029, 0.2257], ["O", "1a", 0.7599, 0.4981, 0.711], ["O", "1a", 0.999, 0.2788, 0.2735]], "relaxed_in": "r²SCAN+U (U = 1.7 eV on Mn and 1.4 eV on Ti)", "before_relaxation": {"source": "a calculated one from the Alexandria database", "space_group": "P1", "cell": {"a": 7.727, "b": 7.751, "c": 7.759, "alpha": 89.98, "beta": 89.76, "gamma": 89.75}, "sites": [["Sr", "1a", 0, 0, 0], ["Sr", "1a", 0.0003, 0.9982, 0.4999], ["Sr", "1a", 0.4962, 0.5081, 0.022], ["Sr", "1a", 0.4974, 0.0134, 0.5129], ["Sr", "1a", 0.4978, 0.0129, 0.0157], ["Ca", "1a", 0, 0.4899, 0.4973], ["Ca", "1a", 0.0006, 0.4945, 0.9897], ["Ca", "1a", 0.4944, 0.522, 0.5205], ["Mn", "1a", 0.2471, 0.2582, 0.2591], ["Mn", "1a", 0.2472, 0.7507, 0.2608], ["Mn", "1a", 0.2473, 0.7529, 0.7582], ["Mn", "1a", 0.2478, 0.2585, 0.7557], ["Mn", "1a", 0.7491, 0.258, 0.2589], ["Ti", "1a", 0.7498, 0.2577, 0.7553], ["Ti", "1a", 0.7499, 0.7497, 0.2591], ["Ti", "1a", 0.7503, 0.753, 0.7562], ["O", "1a", 0.0011, 0.2369, 0.7723], ["O", "1a", 0.0008, 0.7241, 0.2913], ["O", "1a", 0.0012, 0.7789, 0.7396], ["O", "1a", 0.2118, 0.5057, 0.7227], ["O", "1a", 0.2152, 0.7176, 0.011], ["O", "1a", 0.2177, 0.0059, 0.2338], ["O", "1a", 0.2255, 0.2283, 0.5072], ["O", "1a", 0.2558, 0.2907, 0.0071], ["O", "1a", 0.274, 0.0057, 0.7856], ["O", "1a", 0.2791, 0.7793, 0.5103], ["O", "1a", 0.283, 0.5041, 0.2997], ["O", "1a", 0.4944, 0.2864, 0.7379], ["O", "1a", 0.4942, 0.7256, 0.7782], ["O", "1a", 0.4942, 0.7763, 0.2357], ["O", "1a", 0.4969, 0.2245, 0.2667], ["O", "1a", 0.7148, 0.5022, 0.2884], ["O", "1a", 0.7245, 0.77, 0.5104], ["O", "1a", 0.7272, 0.0061, 0.7752], ["O", "1a", 0.739, 0.2778, 0.0107], ["O", "1a", 0.7665, 0.239, 0.5048], ["O", "1a", 0.773, 0.7301, 0.0114], ["O", "1a", 0.7742, 0.0083, 0.2427], ["O", "1a", 0.7764, 0.5053, 0.7364], ["O", "1a", 0.9976, 0.3037, 0.2427]]}}, "values": {"formation_energy_eV_per_atom": -2.865, "energy_above_hull_meV_per_atom": 31, "band_gap_eV": 1.03, "gap_is_direct": true, "least_direct_gap_eV": 1.03, "density_g_per_cm3": 5.09, "volume_Å3_per_atom": 11.09, "magnetic_order": "ferrimagnetic", "kind_of_order_is_decided_in_this_method": false, "net_moment_μB_per_formula_unit": 3.0, "dimensions_of_bonding": 3, "is_polar": true, "nearest_neighbours_Å": {"Mn–O": 1.87, "Ti–O": 1.9, "Ca–O": 2.4, "Sr–O": 2.48}, "neighbours": {"Sr1, Sr2, Sr3, Sr4 and Sr5": "12 O at 2.48 to 3.09 Å [SrO₁₂ cuboctahedron]", "Ca1, Ca2 and Ca3": "12 O at 2.40 to 3.04 Å [CaO₁₂ cuboctahedron]", "Mn1, Mn2, Mn3, Mn4 and Mn5": "6 O at 1.87 to 1.95 Å [MnO₆ octahedron]", "Ti1, Ti2 and Ti3": "6 O at 1.90 to 1.99 Å [TiO₆ octahedron]", "O1 and O2": "1 Mn at 1.87 to 1.88 Å, 1 Ti at 1.93 to 1.96 Å (Mn–O–Ti 167 to 171°), 2 Sr at 2.56 to 2.98 Å and 2 Ca at 2.47 to 2.91 Å", "O3": "1 Mn at 1.88 Å, 1 Ti at 1.94 Å (Mn–O–Ti 168°), 2 Sr at 2.55 and 2.74 Å and 2 Ca at 2.62 and 2.96 Å", "O4": "2 Mn at 1.90 Å (164° apart), 3 Ca (1 at 2.44, 1 at 2.57 and 1 at 2.94 Å) and 1 Sr at 2.77 Å", "O5, O8 and O15": "2 Mn at 1.91 to 1.93 Å (168 to 170° apart), 3 Sr at 2.52 to 2.88 Å and 1 Ca at 2.58 to 2.87 Å", "O6 and O9": "2 Mn at 1.93 to 1.95 Å (169 to 171° apart) and 4 Sr at 2.50 to 2.85 Å", "O7, O10 and O24": "2 Mn at 1.91 to 1.93 Å (164 to 166° apart), 2 Ca at 2.44 to 2.60 Å and 2 Sr at 2.71 to 3.00 Å", "O11": "2 Mn at 1.89 Å (168° apart), 1 Sr at 2.48 Å and 3 Ca (1 at 2.55, 1 at 2.73 and 1 at 2.84 Å)", "O12, O13 and O14": "1 Mn at 1.88 to 1.89 Å, 1 Ti at 1.96 to 1.98 Å (Mn–O–Ti 168 to 171°), 3 Sr at 2.54 to 2.90 Å and 1 Ca at 2.60 to 2.91 Å", "O16": "1 Mn at 1.88 Å, 1 Ti at 1.94 Å (Mn–O–Ti 160°), 3 Ca (1 at 2.40, 1 at 2.75 and 1 at 3.04 Å) and 1 Sr at 2.76 Å", "O17": "2 Ti at 1.90 and 1.93 Å (163° apart), 2 Sr at 2.51 and 2.63 Å and 2 Ca at 2.80 and 3.03 Å", "O18": "2 Ti at 1.94 and 1.95 Å (165° apart) and 4 Sr at 2.54 to 2.94 Å", "O19": "1 Mn at 1.92 Å, 1 Ti at 1.96 Å (Mn–O–Ti 163°), 1 Ca at 2.48 Å and 3 Sr (1 at 2.61, 1 at 2.82 and 1 at 3.05 Å)", "O20": "1 Mn at 1.87 Å, 1 Ti at 1.95 Å (Mn–O–Ti 163°), 2 Sr at 2.51 and 2.59 Å and 2 Ca at 2.79 and 3.00 Å", "O21": "2 Ti at 1.93 and 1.95 Å (162° apart), 1 Ca at 2.47 Å and 3 Sr (1 at 2.66, 1 at 2.81 and 1 at 3.09 Å)", "O22": "1 Mn at 1.91 Å, 1 Ti at 1.99 Å (Mn–O–Ti 164°) and 4 Sr at 2.49 to 2.98 Å", "O23": "2 Ti at 1.91 Å (160° apart), 3 Ca (1 at 2.47, 1 at 2.52 and 1 at 3.03 Å) and 1 Sr at 3.04 Å"}, "shortest_distances_of_other_pairs_Å": {"Ca–Mn": 3.16, "Sr–Mn": 3.25, "Ca–Ti": 3.25, "Sr–Ti": 3.28, "Sr–Ca": 3.7, "Ca–Ca": 3.71, "Sr–Sr": 3.72, "Mn–Mn": 3.76, "Ti–Ti": 3.76, "Mn–Ti": 3.76}, "lowest_mixture_of_other_formulas": [{"formula": "Sr3MnTi2O9", "space_group": "P-3m1", "share_of_atoms": 0.375, "formation_energy_eV_per_atom": -3.16, "structure_is_from": "Alexandria"}, {"formula": "Sr2MnTiO6", "space_group": "Fm-3m", "share_of_atoms": 0.25, "formation_energy_eV_per_atom": -3.01, "structure_is_from": "the Materials Project"}, {"formula": "Ca2Mn3O8", "space_group": "C2/m", "share_of_atoms": 0.244, "formation_energy_eV_per_atom": -2.432, "structure_is_from": "the Materials Project"}, {"formula": "Ca2MnO4", "space_group": "I4_1/acd", "share_of_atoms": 0.131, "formation_energy_eV_per_atom": -2.784, "structure_is_from": "the Materials Project"}], "energy_above_that_mixture_meV_per_atom": 31}, "notes_on_the_results": {"notes": ["The crystal's relaxation moved far from the starting structure.", "Through its 12 O, each Sr shares faces with 2 to 6 Sr, 0 to 4 Ca, 5 Mn and 3 Ti, and corners with 4 to 8 Sr and 4 to 8 Ca. Through its 12 O, Ca1 shares faces with 2 Sr, 4 Ca, 5 Mn and 3 Ti, and corners with 12 Sr. Through their 12 O, Ca2 and Ca3 each share faces with 4 Sr, 2 Ca, 5 Mn and 3 Ti, and corners with 8 Sr and 4 Ca. Through its 6 O, Mn1 shares faces with 5 Sr and 3 Ca, and corners with 6 Mn (Mn–O–Mn 165 to 170°). Through their 6 O, Mn2 to Mn4 each share faces with 5 Sr and 3 Ca, and corners with 4 Mn (Mn–O–Mn 164 to 171°) and 2 Ti. Through its 6 O, Mn5 shares faces with 5 Sr and 3 Ca, and corners with 2 Mn (Mn–O–Mn 165 to 169°) and 4 Ti. Through their 6 O, Ti1 and Ti2 each share faces with 5 Sr and 3 Ca, and corners with 4 Mn and 2 Ti (Ti–O–Ti 160 to 165°). Through its 6 O, Ti3 shares faces with 5 Sr and 3 Ca, and corners with 2 Mn and 4 Ti (Ti–O–Ti 160 to 165°).", "No other structure of this formula was found to lie lower.", "The magnetic order is undecided, since the lowest states are too close to rank with confidence.", "Occupations of the d shells' natural orbitals, out of 1 for each spin, with U = 1.7 eV on Mn and 1.4 eV on Ti: Mn1, majority 0.99 × 3, 0.47, 0.46 and minority 0.31 × 2, 0.16 × 3; Mn2, majority 0.99 × 3, 0.47, 0.45 and minority 0.32, 0.30, 0.16 × 2, 0.15; Mn3, majority 0.99 × 3, 0.47, 0.46 and minority 0.32, 0.30, 0.16 × 2, 0.15; Mn4, majority 0.99 × 3, 0.47, 0.46 and minority 0.32, 0.30, 0.16 × 2, 0.15. Other sites are left out.", "The band gap is direct, at Γ. Both edges of the gap belong to the minority spin. The conduction bands are as low at the zone-boundary point k = (0.5, 0, 0), to within 0.01 eV. Here k is in the reciprocal axes of the conventional cell."]}, "run_times": {"relaxation_and_ground_state": ["The learned potential PET-OMat, first guess at the structure, which DFT may not use (40 atoms): 12 s on 4 vCPUs (AMD EPYC).", "r²SCAN+U single point, 78 runs: from 29 s (40 atoms, 36 k-points, spin-polarised, light settings) to 3.8 min (80 atoms, 48 k-points, spin-polarised) on 16 vCPUs, summing to 79 min.", "r²SCAN+U search for the lowest filling of the orbitals (40 atoms, 8 k-points, spin-polarised, light settings): 75 s on 16 vCPUs (AMD EPYC).", "r²SCAN+U relaxation, 3 runs (spin-polarised): from 2.1 min (40 atoms, 48 k-points, 6 steps) to 3.0 min (80 atoms, 12 k-points, 10 steps) on 16 vCPUs (AMD EPYC), summing to 7.5 min.", "r²SCAN+U single point with band energies, 2 runs (40 atoms, 96 k-points, spin-polarised): 1.7 min (bands at 14 k-points) and 2.9 min (bands at 68 k-points) on 16 vCPUs (AMD EPYC).", "Together these used 25 vCPU-hours."]}}